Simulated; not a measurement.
{"material": "amorphous Ge₂₀Sb₁₅Te₃₇Se₂₈", "nominal_atomic_percent": {"Ge": 20.0, "Sb": 15.0, "Se": 28.0, "Te": 37.0}, "how_its_cells_were_made": "A learned potential (a NEP) cooled 6 melts of about 100 atoms (starting temperature 1200 K) at 0.7 K/ps, under 0.3 GPa, and another, PET-MAD, annealed them. VASP, in r²SCAN+rVV10 without spin, then relaxed each glass's atoms and volume at 0 K. The melts were cooled under a load, which was chosen to bring six trial glasses near their measured densities. So fast a quench leaves more disorder than a real glass has, and the composition may really crystallise or unmix.", "cells": 6, "density": {"method": "The volume that VASP's r²SCAN+rVV10 gave after the learned potential's quench.", "known_error": "It was about 4% under the measured density in 32 chalcogenide glasses and films.", "g_per_cm3": 5.18}, "thermal_conductivity": {"method": "Calculated by the harmonic theory of Allen and Feldman, in r²SCAN+rVV10 without spin, by our plane-wave PAW DFT code. That relaxed each cell's atoms again at its volume, to 0.003 eV/Å, and found its force constants by perturbation theory, at 300 eV and Γ. They were interpolated to 4×4×4 wavevectors, with the long-ranged forces of the Born charges. Those forces are left out in cell 5, where the filled and empty levels at that k-point, which may be a defect's, lie within 0.5 eV, and the levels there are smeared by 0.05 eV. A mode's diffusivity sums its couplings to the others by the heat flux, and we gave that sum's delta function a Gaussian's standard deviation of 0.3 to 0.33 meV, which is four spacings of the lower half of the modes. The modes have Bose–Einstein statistics, and the structure is frozen at every temperature. Anharmonicity, the long free paths of sound waves, any electrons' heat and a film's interfaces are left out.", "known_error": "It usually reads low, and it failed its check on changes. For about 35 chalcogenide glasses and films at room temperature, it gave a median of about 0.75 of the measured value, and 0.6 to 1.15 for eight in ten. Most bulk selenides read about 0.7, as did Ge₂Sb₂Te₅, the best-measured film, while one laboratory's films and two Te-rich glasses mostly read high. It followed the changes among bulk Ge–Ga–Se glasses, but among like tellurides it did worse than assuming none. Other temperatures are unchecked, and many such glasses soften or crystallise below 600 K.", "numerical_tests": "In tests on about ten chalcogenide cells, another k-point moved the value at 300 K by up to 4%, and the recommended 500 eV by about 1% at most. Leaving out the Born charges' forces lowered it by 2 to 6%. VASP's force constants, with our own sum, gave 7% more in one cell. Twice the atoms moved GeSe₂'s by −1 ± 3%.", "cautions": ["Some of these results are doubtful; see the notes after them."], "at_300_k_w_per_m_k": 0.137, "its_standard_error_over_the_cells": 0.003, "by_cell_at_300_k_w_per_m_k": {"1": 0.131, "2": 0.134, "3": 0.142, "4": 0.147, "5": 0.128, "6": 0.139}, "thermal_diffusivity_at_300_k_mm2_per_s": 0.112, "by_temperature_w_per_m_k": {"100 K": 0.128, "150 K": 0.133, "200 K": 0.135, "250 K": 0.136, "300 K": 0.137, "400 K": 0.138, "500 K": 0.138, "600 K": 0.138}, "notes_on_the_results": {"cautions": ["In cells 4 and 6, some interpolated modes away from Γ are imaginary, and are left out."]}}, "minimum_thermal_conductivity": {"method": "Cahill and Pohl's formula, for comparison, with the speeds of sound from Voigt's averages of VASP's r²SCAN+rVV10 elastic constants. For those a learned potential proposed how the ions follow a strain.", "known_error": "It reads high. For about 35 chalcogenides, the value at 300 K was a median 1.3 times the measured one, and 1.1 to 2.1 for eight in ten. Such cells' Young's moduli average about 14% under the measured ones, so the speeds are probably a little low.", "longitudinal_and_transverse_speeds_km_per_s": [2.18, 1.16], "at_300_k_w_per_m_k": 0.24, "at_high_temperature_w_per_m_k": 0.24}, "thermodynamics": {"method": "Our harmonic sums over the same r²SCAN+rVV10 modes of our DFT code, at constant volume.", "known_error": "They weren't checked against measurements. They leave out anharmonicity, expansion, the glass transition and the configurational entropy.", "heat_capacity_j_per_g_k": {"100 K": 0.187, "150 K": 0.214, "200 K": 0.226, "250 K": 0.232, "300 K": 0.235, "400 K": 0.239, "500 K": 0.241, "600 K": 0.242}, "vibrational_entropy_at_300_k_j_per_k_and_mole_of_atoms": 45.6, "zero_point_energy_mev_per_atom": 22.0}, "vibrations": {"method": "Our sums over the same harmonic r²SCAN+rVV10 modes and Allen–Feldman diffusivities of our DFT code, with the cells pooled. A participation ratio is 1 where all atoms share a mode's energy equally.", "known_error": "They weren't checked against measurements. In four cells of various glasses, VASP's wavenumbers agreed within about 5 cm⁻¹ (root mean square). So small a cell describes the lowest band poorly, and overstates a localised mode's participation ratio.", "columns": ["per cent of the modes", "their mean diffusivity in mm²/s", "per cent of the conductivity at 300 K", "their mean participation ratio at Γ", "per cent of the infrared intensity at Γ, by the Born charges of cells 1, 2, 3, 4 and 6"], "by_wavenumber_per_cm": {"0 to 20": [3.1, 0.483, 13.7, 0.41, 1.1], "20 to 40": [10.9, 0.268, 26.8, 0.45, 3.0], "40 to 60": [13.9, 0.191, 24.3, 0.46, 4.4], "60 to 80": [13.8, 0.134, 16.8, 0.44, 6.5], "80 to 100": [10.4, 0.085, 8.0, 0.35, 8.1], "100 to 120": [5.7, 0.047, 2.4, 0.21, 7.2], "120 to 140": [5.5, 0.041, 2.0, 0.16, 11.9], "140 to 160": [7.6, 0.033, 2.2, 0.16, 8.6], "160 to 180": [7.3, 0.025, 1.6, 0.14, 9.5], "180 to 200": [4.6, 0.017, 0.7, 0.09, 8.4], "200 to 220": [4.4, 0.014, 0.5, 0.07, 7.2], "220 to 240": [3.5, 0.011, 0.3, 0.07, 5.8], "240 to 260": [3.4, 0.011, 0.3, 0.07, 7.2], "260 to 280": [3.1, 0.009, 0.2, 0.05, 6.9], "280 to 300": [2.5, 0.006, 0.1, 0.05, 3.7], "300 to 320": [0.3, 0.002, 0.0, 0.03, 0.6]}}, "dielectric_response": {"method": "Perturbation theory in r²SCAN+rVV10 by our DFT code, on one shifted k-point, with the ions' part from the harmonic modes at Γ. One soft mode can dominate that part in a cell, so these are medians over cells 1, 2, 3, 4 and 6.", "known_error": "These weren't checked against measurements, and defect levels in a quenched cell's gap can inflate them. In 99 chalcogenide cells the electronic constant was a median 6% above that of a method in VASP, and the static one 9%. In cells 1, 2, 3, 4 and 6, the program warned that the k-points may be too few for this response.", "electronic_dielectric_constant": 12.5, "static_dielectric_constant": 28.1, "mean_born_charges_e": {"Ge": 2.45, "Sb": 3.11, "Se": -1.89, "Te": -1.2}}, "run_times": ["r²SCAN+rVV10 relaxation, perturbation theory with a field and Allen–Feldman sums in our DFT code, 5 runs (96 to 102 atoms): 1,103 to 3,257 s each on 16 vCPUs (AMD EPYC).", "r²SCAN+rVV10 relaxation, perturbation theory and Allen–Feldman sums in our DFT code (98 atoms): 1,272 s on 16 vCPUs (AMD EPYC)."]}